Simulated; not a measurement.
{"formula": "NaZnInCl6", "space_group": "P-31c", "property": "relaxed structure and formation energy", "method": {"name": "r²SCAN+rVV10", "program": "dft"}, "notes": ["A learned potential took the relaxation's first steps, and DFT finished it. No distortion of lower symmetry was looked for, except any that an order of spins or orbitals brings, so the crystal may be unstable against one.", "The hull is built from a list of measured and predicted phases of these elements, in the same method. Most of those were relaxed by a learned potential and then loosely by DFT, which in a few left the potential's cell as it was.", "The formation energy is relative to bcc Na, hcp Zn, fcc In and Cl₂ molecules.", "Our list of phases has no other structure of this formula, so none was compared.", "The gap of a halide in r²SCAN+rVV10 is typically 25 to 35% too narrow, by our tests."], "structure": {"cell": {"a": 6.366, "c": 12.09}, "sites": [["Na", "2b", 0, 0, 0], ["Zn", "2c", "1/3", "2/3", 0.25], ["In", "2d", "2/3", "1/3", 0.25], ["Cl", "12i", 0.0081, 0.3616, 0.1331]], "relaxed_in": "r²SCAN+rVV10", "before_relaxation": {"source": "a calculated one from the Alexandria database", "space_group": "P-31c", "cell": {"a": 6.481, "c": 12.605}, "sites": [["Na", "2b", 0, 0, 0], ["Zn", "2c", "1/3", "2/3", 0.25], ["In", "2d", "2/3", "1/3", 0.25], ["Cl", "12i", 0.0071, 0.3648, 0.1362]]}}, "values": {"formation_energy_eV_per_atom": -1.602, "energy_above_hull_meV_per_atom": 4, "cohesive_energy_eV_per_atom": 3.08, "band_gap_eV": 4.27, "gap_is_direct": false, "least_direct_gap_eV": 4.32, "density_g_per_cm3": 3.26, "volume_Å3_per_atom": 23.57, "magnetic_order": "none", "dimensions_of_bonding": 3, "is_polar": false, "nearest_neighbours_Å": {"Zn–Cl": 2.46, "In–Cl": 2.52, "Na–Cl": 2.79}, "neighbours": {"Na": "6 Cl at 2.79 Å [NaCl₆ octahedron]", "Zn": "6 Cl at 2.46 Å [ZnCl₆ octahedron, angles 86 to 94°]", "In": "6 Cl at 2.52 Å [InCl₆ octahedron, angles 83 to 94°]", "Cl": "1 Zn at 2.46 Å, 1 In at 2.52 Å and 1 Na at 2.79 Å"}, "shortest_distances_of_other_pairs_Å": {"Zn–In": 3.68}, "lowest_mixture_of_other_formulas": [{"formula": "InCl3", "space_group": "C2/m", "share_of_atoms": 0.444, "formation_energy_eV_per_atom": -1.461, "structure_is_by_analogy": true}, {"formula": "Na2ZnCl4", "space_group": "Pnma", "share_of_atoms": 0.389, "formation_energy_eV_per_atom": -1.849, "structure_is_from": "the Materials Project"}, {"formula": "ZnCl2", "space_group": "P4_2/nmc", "share_of_atoms": 0.167, "formation_energy_eV_per_atom": -1.424, "structure_is_from": "the Materials Project"}], "energy_above_that_mixture_meV_per_atom": 4}, "notes_on_the_results": {"notes": ["Through its 6 Cl, Na shares corners with 6 Zn and 6 In. Through its 6 Cl, Zn shares edges with 3 In, and corners with 6 Na. Through its 6 Cl, In shares edges with 3 Zn, and corners with 6 Na.", "No moments survive from a start with parallel spins.", "The band gap is indirect, from a point near k = (0.26, −0.13, 0.43) to Γ. The least direct gap lies at Γ. Here k is in the reciprocal axes of the conventional cell."], "on_the_method": {"known_error": "On compounds with a large volume per atom in our tests, it missed measured formation enthalpies by 0.06 eV per atom and volumes by 1.7% on average. Its competing phases and elements may have used any of our builds. Put on one zero, their energies agreed within 0.13 meV per atom in nine of ten, but about one magnetic run in fifty ended in another state."}}, "run_times": {"relaxation_and_ground_state": ["The learned potential PET-MAD, first guess at the structure, which DFT may not use (18 atoms): 12 s on 4 vCPUs (Intel Xeon).", "r²SCAN+rVV10 single point (18 atoms, 32 k-points, spin-polarised): 15 s on 4 vCPUs (Intel Xeon).", "r²SCAN+rVV10 single point (18 atoms, 108 k-points): 10 s on 16 vCPUs (Intel Xeon).", "r²SCAN+rVV10 relaxation (18 atoms, 32 k-points, 6 steps): 10 s on 16 vCPUs (Intel Xeon).", "r²SCAN+rVV10 single point with band energies, 2 runs (18 atoms, 32 k-points): 9 s (bands at 39 k-points) and 9 s (bands at 22 k-points) on 16 vCPUs (Intel Xeon).", "Together these used 12 vCPU-minutes."]}}